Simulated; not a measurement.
{"material": "amorphous Si₅₀Hf₂₇Al₂₃ oxynitride with 50% N", "nominal_atomic_percent": {"Al": 9.17, "Hf": 10.77, "N": 30.06, "O": 30.06, "Si": 19.94}, "how_its_cells_were_made": "The learned potential PET-MAD-S 1.6 cooled 6 melts of about 102 atoms (starting temperature 3900 to 4500 K) at 86 to 98 K/ps, with its pressure corrected to DFT's, to 45% of their starting temperature, and then to 300 K in a few ps. VASP, in r²SCAN+rVV10 without spin, then relaxed each glass's atoms and volume at 0 K. Springs kept the hot anions from pairing. So fast a quench leaves more disorder than a real glass has, and the composition may really crystallise or unmix.", "cells": 6, "density": {"method": "The volume that VASP's r²SCAN+rVV10 gave after the learned potential's quench.", "known_error": "It was 4% from the measured density (root mean square) in 45 oxide glasses and dense films.", "g_per_cm3": 5.01}, "thermal_conductivity": {"method": "Calculated by the harmonic theory of Allen and Feldman, in r²SCAN+rVV10 without spin, by our plane-wave PAW DFT code. That relaxed each cell's atoms again at its volume, to 0.003 eV/Å, and found its force constants by perturbation theory, at 500 eV and Γ. They were interpolated to 4×4×4 wavevectors, with the long-ranged forces of the Born charges. A mode's diffusivity sums its couplings to the others by the heat flux, and we gave that sum's delta function a Gaussian's standard deviation of 1.5 meV, which is four spacings of the lower half of the modes. The modes have Bose–Einstein statistics, and the structure is frozen at every temperature. Anharmonicity, the long free paths of sound waves, any electrons' heat and a film's interfaces are left out.", "known_error": "It usually reads low, and it failed its check on films. For about 55 bulk oxide glasses at room temperature, it gave a median 0.8 of the measured value, and 0.65 to 1.1 for eight in ten. About a quarter of those were measured as diffusivities, which we multiplied by our own heat capacities. For 19 oxide and nitride films the median was 0.8 too, but that range was 0.5 to 1.6, and it predicted the changes between one laboratory's films no better than assuming none. In–Zn and In–Ga–Zn oxides read 0.45 to 0.75, and no oxide of Hf or Zr could be checked. Other temperatures are nearly unchecked, and the cold values can be much lower still, as Si₃N₄'s was at 100 K.", "numerical_tests": "In tests on three to fourteen oxide cells each, other k-points, a higher cutoff or HSE06 moved the value at 300 K by under 2%. Twice the atoms moved Al₂O₃'s by 2%, and SiO₂'s by −1 ± 8%. VASP's force constants, with our own sum, agreed within 3% in two cells.", "at_300_k_w_per_m_k": 0.814, "its_standard_error_over_the_cells": 0.008, "by_cell_at_300_k_w_per_m_k": {"1": 0.818, "2": 0.848, "3": 0.806, "4": 0.819, "5": 0.804, "6": 0.789}, "thermal_diffusivity_at_300_k_mm2_per_s": 0.375, "by_temperature_w_per_m_k": {"100 K": 0.336, "150 K": 0.503, "200 K": 0.635, "250 K": 0.736, "300 K": 0.814, "400 K": 0.92, "500 K": 0.985, "600 K": 1.03}}, "minimum_thermal_conductivity": {"method": "Cahill and Pohl's formula, for comparison, with the speeds of sound from Voigt's averages of VASP's r²SCAN+rVV10 elastic constants. For those a learned potential proposed how the ions follow a strain.", "known_error": "For about 75 oxides and nitrides, the value at 300 K was a median 1.0 times the measured one, and 0.7 to 1.6 for eight in ten. Such cells' Young's moduli average about a fifth under the measured ones, so the speeds are probably a tenth low.", "longitudinal_and_transverse_speeds_km_per_s": [6.29, 3.52], "at_300_k_w_per_m_k": 1.2, "at_high_temperature_w_per_m_k": 1.4}, "thermodynamics": {"method": "Our harmonic sums over the same r²SCAN+rVV10 modes of our DFT code, at constant volume.", "known_error": "They weren't checked against measurements. They leave out anharmonicity, expansion, the glass transition and the configurational entropy.", "heat_capacity_j_per_g_k": {"100 K": 0.146, "150 K": 0.236, "200 K": 0.314, "250 K": 0.38, "300 K": 0.433, "400 K": 0.511, "500 K": 0.56, "600 K": 0.592}, "vibrational_entropy_at_300_k_j_per_k_and_mole_of_atoms": 14.4, "zero_point_energy_mev_per_atom": 93.9}, "vibrations": {"method": "Our sums over the same harmonic r²SCAN+rVV10 modes and Allen–Feldman diffusivities of our DFT code, with the cells pooled. A participation ratio is 1 where all atoms share a mode's energy equally.", "known_error": "They weren't checked against measurements. In four cells of various glasses, VASP's wavenumbers agreed within about 5 cm⁻¹ (root mean square). So small a cell describes the lowest band poorly, and overstates a localised mode's participation ratio.", "columns": ["per cent of the modes", "their mean diffusivity in mm²/s", "per cent of the conductivity at 300 K", "their mean participation ratio at Γ", "per cent of the infrared intensity at Γ, by the Born charges of every cell"], "by_wavenumber_per_cm": {"0 to 100": [5.4, 0.63, 14.2, 0.13, 0.5], "100 to 200": [12.3, 0.417, 20.7, 0.27, 1.9], "200 to 300": [12.4, 0.405, 18.8, 0.4, 3.4], "300 to 400": [12.6, 0.397, 16.8, 0.43, 6.5], "400 to 500": [11.7, 0.342, 11.6, 0.4, 9.4], "500 to 600": [10.1, 0.307, 7.6, 0.34, 11.8], "600 to 700": [8.2, 0.242, 4.0, 0.3, 9.8], "700 to 800": [7.2, 0.2, 2.3, 0.22, 15.6], "800 to 900": [6.9, 0.199, 1.7, 0.18, 15.2], "900 to 1000": [6.5, 0.222, 1.4, 0.15, 13.6], "1000 to 1100": [5.0, 0.22, 0.8, 0.11, 9.0], "1100 to 1200": [1.7, 0.161, 0.2, 0.05, 3.0], "1200 to 1300": [0.1, 0.043, 0.0, 0.02, 0.2]}}, "dielectric_response": {"method": "Perturbation theory in r²SCAN+rVV10 by our DFT code, on a shifted 2×2×2 mesh, with the ions' part from the harmonic modes at Γ. One soft mode can dominate that part in a cell, so these are medians over every cell.", "known_error": "These weren't themselves checked against measurements. In 356 oxide cells both constants were a median 2% above those of a method in VASP, whose static constant erred by about 25% against measured oxides. That one was 1.6 to 1.8 times too high for five of nine films with much La or Zr, and only 0.4 to 0.6 of the four highest measured constants, those of Nb₂O₅, SrTa₂O₆, LaLuO₃ and a bismuth borate.", "electronic_dielectric_constant": 3.9, "static_dielectric_constant": 11.3, "mean_born_charges_e": {"Al": 2.82, "Hf": 4.42, "N": -2.51, "O": -2.12, "Si": 3.31}}, "run_times": ["r²SCAN+rVV10 relaxation, perturbation theory with a field and Allen–Feldman sums in our DFT code, 6 runs (100 to 103 atoms): 450 to 652 s each on 16 vCPUs (AMD EPYC)."]}